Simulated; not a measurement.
{"formula": "Li2PbRh2O6", "space_group": "C2/m", "property": "relaxed structure and formation energy", "method": {"name": "r²SCAN", "program": "dft", "known_error": "On oxides and halides in our tests, it missed measured formation enthalpies by 0.07 eV per atom and volumes by 1% on average. Its competing phases and elements may have used any of our builds. Put on one zero, their energies agreed within 0.13 meV per atom in nine of ten, but about one magnetic run in fifty ended in another state."}, "notes": ["The values with spin–orbit coupling rest on a further run, with no atom moved. All the others leave it out. In our tests on four compounds of Pb, formation energies lay 0.12 eV per atom below measured enthalpies on average without the coupling, and 0.03 below with it.", "The hull is built from a list of measured and predicted phases of these elements, in the same method. Most of those were relaxed by a learned potential and then loosely by DFT, which in a few left the potential's cell as it was.", "In our tests the cohesive energies of 22 transition metals missed by 0.4 eV per atom on average, and a compound carries its elements' errors in proportion.", "Without spin–orbit coupling, which lowers free atoms of Tl, Pb, Bi and Po, the cohesive energy is too high.", "A label such as O1 counts that element's sites, in the structure's order.", "The formation energy is relative to bcc Li, fcc Pb, fcc Rh and O₂ molecules.", "Our list of phases has no other structure of this formula, so none was compared.", "In our tests on compounds of Rh, Ir, Pd, Pt or Au with oxygen or a halogen, the gap in r²SCAN was typically 30 to 50% narrower than HSE06's, which may itself be too wide."], "structure": {"cell": {"a": 5.402, "b": 9.632, "c": 5.039, "beta": 101.73}, "sites": [["Li", "4g", 0, 0.2424, 0], ["Pb", "2c", 0, 0, 0.5], ["Rh", "4h", 0, 0.336, 0.5], ["O", "4i", 0.3151, 0, 0.2925], ["O", "8j", 0.2154, 0.1823, 0.7177]], "relaxed_in": "r²SCAN", "before_relaxation": {"source": "a calculated one from the Alexandria database", "space_group": "C2/m", "cell": {"a": 5.507, "b": 9.76, "c": 5.121, "beta": 99.42}, "sites": [["Li", "4g", 0, 0.2568, 0], ["Pb", "2c", 0, 0, 0.5], ["Rh", "4h", 0, 0.3361, 0.5], ["O", "4i", 0.3278, 0, 0.2956], ["O", "8j", 0.2098, 0.1835, 0.7154]]}}, "values": {"formation_energy_eV_per_atom": -1.297, "energy_above_hull_meV_per_atom": 77, "cohesive_energy_eV_per_atom": 4.38, "band_gap_eV": 1.26, "gap_is_direct": false, "least_direct_gap_eV": 1.62, "density_g_per_cm3": 6.76, "volume_Å3_per_atom": 11.67, "magnetic_order": "none", "formation_energy_with_spin_orbit_eV_per_atom": -1.275, "band_gap_with_spin_orbit_eV": 1.26, "least_direct_gap_with_spin_orbit_eV": 1.61, "dimensions_of_bonding": 3, "is_polar": false, "nearest_neighbours_Å": {"Li–O": 2.01, "Rh–O": 2.04, "Pb–O": 2.17}, "neighbours": {"Li": "4 O (2 at 2.01 and 2 at 2.09 Å) [LiO₄, with angles of 94, 97, 138 and 148°]", "Pb": "6 O (2 at 2.17 and 4 at 2.26 Å) [PbO₆ octahedron, angles 78 to 102°]", "Rh": "6 O (2 at 2.04, 2 at 2.06 and 2 at 2.07 Å) [RhO₆ octahedron, angles 78 to 98°]", "O1": "2 Rh at 2.04 Å and 1 Pb at 2.17 Å", "O2": "2 Li at 2.01 and 2.09 Å, 2 Rh at 2.06 and 2.07 Å and 1 Pb at 2.26 Å"}, "shortest_distances_of_other_pairs_Å": {"Li–Rh": 2.68, "Li–Li": 2.7, "Pb–Rh": 3.13, "Rh–Rh": 3.16, "Li–Pb": 3.44}, "lowest_mixture_of_other_formulas": [{"formula": "Pb2Rh2O7", "space_group": "Fd-3m", "share_of_atoms": 0.333, "formation_energy_eV_per_atom": -1.11, "structure_is_by_analogy": true}, {"formula": "Li23Rh17O40", "space_group": "P-1", "share_of_atoms": 0.303, "formation_energy_eV_per_atom": -1.508, "structure_is_by_analogy": true}, {"formula": "Li5Rh3O8", "space_group": "P-1", "share_of_atoms": 0.303, "formation_energy_eV_per_atom": -1.558, "structure_is_by_analogy": true}, {"formula": "PbO", "space_group": "P4/nmm", "share_of_atoms": 0.061, "formation_energy_eV_per_atom": -1.248, "structure_is_from": "the Materials Project"}], "energy_above_that_mixture_meV_per_atom": 77}, "notes_on_the_results": {"notes": ["DFT reaches this structure both by itself and after a learned potential has taken the relaxation's first steps. No distortion of lower symmetry was looked for, except any that an order of spins or orbitals brings, so the crystal may be unstable against one.", "Through its 4 O, Li shares edges with 2 Li and 2 Rh, and corners with 4 Pb and 4 Rh. Through its 6 O, Pb shares edges with 6 Rh, and corners with 8 Li. Through its 6 O, Rh shares edges with 2 Li, 3 Pb and 3 Rh, and corners with 4 Li.", "No moments survive from a start with parallel spins.", "The band gap is indirect, from the zone-boundary point k = (0, 1, 0) to Γ. The least direct gap lies at Γ. Here k is in the reciprocal axes of the conventional cell."]}, "run_times": {"relaxation_and_ground_state": ["The learned potential PET-MAD, first guess at the structure, which DFT may not use (11 atoms): 17 s on 4 vCPUs (AMD EPYC).", "r²SCAN single point, 4 runs (11 atoms): from 9 s (45 k-points) to 28 s (320 k-points) on 4 vCPUs (Intel Xeon), summing to 78 s.", "r²SCAN relaxation, 3 runs (11 atoms, 80 k-points): from 25 s (7 steps) to 31 s (10 steps) on 4 vCPUs (Intel Xeon), summing to 82 s.", "r²SCAN single point with band energies (11 atoms, 80 k-points, bands at 159 k-points): 6 s on 16 vCPUs (Intel Xeon).", "r²SCAN single point with band energies (11 atoms, 80 k-points, bands at 20 k-points): 11 s on 4 vCPUs (Intel Xeon).", "r²SCAN+SOC single point with band energies (11 atoms, 45 k-points, bands at 12 k-points): 8 s on 16 vCPUs (Intel Xeon).", "Together these used 16 vCPU-minutes."]}}